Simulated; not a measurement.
{"formula": "Sc4CoZn3", "space_group": "P4/mmm", "property": "altermagnetism and spin splitting", "method": {"name": "r²SCAN", "program": "dft", "known_error": "Its classing of a given order agreed with a second analysis for all 137 antiferromagnets in our tests, so it is as sure as the calculated order and structure."}, "notes": ["The remaining notes are on the crystal's structure and ground state.", "r²SCAN puts the magnetic metals Cr, Fe and Co too low in energy beside many of their compounds, so one that has been made can seem unstable, most of all where that element is among its competing phases.", "r²SCAN can give a metal moments that are too large, or that the real one lacks, and can choose the wrong order."], "structure": {"cell": {"a": 3.274, "c": 13.272}, "sites": [["Sc", "2g", 0, 0, 0.1135], ["Sc", "2g", 0, 0, 0.3721], ["Co", "1c", 0.5, 0.5, 0], ["Zn", "1d", 0.5, 0.5, 0.5], ["Zn", "2h", 0.5, 0.5, 0.2432]], "relaxed_in": "r²SCAN", "starting_structure": "a calculated one from the Alexandria database"}, "values": {"is_altermagnet": false, "largest_spin_moment_within_a_sphere_μB": 1.43}, "ground_state": {"method": "r²SCAN", "program": "dft", "energy_above_hull_meV_per_atom": 3, "magnetic_order": "antiferromagnetic"}, "notes_on_the_results": {"notes": ["In the calculated order, spins are parallel out to 13.10 Å, and opposed in all of the Co–Co pairs at 13.27 Å and in none at 13.50 Å. The real crystal's pattern can be another.", "It isn't an altermagnet, since a translation takes one spin's atoms to the other's, which makes the two spins' bands the same at every k-point. None of the orders that were searched is one."]}}